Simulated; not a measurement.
{"formula": "CaYAl3O7", "space_group": "Cmm2", "property": "Bader charges", "method": {"name": "r²SCAN, with Bader's analysis of the density", "program": "our DFT code", "known_error": "In our tests on over 100 crystals, our DFT code's and VASP's mean charges of an element differed by 0.01 e in the median, and by about 0.3 e at most, in perchlorates, where our DFT code's match a calculation with all the electrons."}, "notes": ["Sites are numbered by element in the order of the structure's list, and are given only where an element's atoms differ by 0.05 e or more.", "A Bader charge is not an oxidation state: in a salt it's usually smaller, and in an alloy it also counts how the atoms share the space.", "Our own script averages the atoms' charges, and gives any maximum of the density on a bond between two like atoms of a non-metal or metalloid to those atoms.", "The remaining notes are on the crystal's structure and ground state.", "The gap in r²SCAN is typically 20 to 30% too narrow, by our tests."], "values": {"mean_charges_e": {"Ca": 1.65, "Y": 2.3, "Al": 2.55, "O": -1.66}, "charges_of_unlike_sites_e": {"O1": -1.69, "O2": -1.67, "O3": -1.61, "O4": -1.6, "O5": -1.69, "O6": -1.67}, "mean_basin_volumes_Å3": {"Ca": 12.5, "Y": 13.0, "Al": 3.4, "O": 16.2}}, "structure": {"cell": {"a": 10.866, "b": 10.878, "c": 5.042}, "sites": [["Ca", "4e", 0, 0.1599, 0], ["Y", "4d", 0.3391, 0, 0.0316], ["Al", "4c", 0.25, 0.25, 0.516], ["Al", "4d", 0.146, 0, 0.4729], ["Al", "4e", 0, 0.3562, 0.5596], ["O", "2a", 0, 0, 0.3347], ["O", "2b", 0, 0.5, 0.7177], ["O", "4d", 0.1529, 0, 0.8146], ["O", "4e", 0, 0.3688, 0.2163], ["O", "8f", 0.1248, 0.2863, 0.7169], ["O", "8f", 0.2214, 0.1225, 0.3118]], "relaxed_in": "r²SCAN", "starting_structure": "a calculated one from the Alexandria database"}, "ground_state": {"method": "r²SCAN", "program": "our DFT code", "energy_above_hull_meV_per_atom": 34, "magnetic_order": "none"}, "run_times": {"this_property": ["Our DFT code, r²SCAN single point with Bader charges (24 atoms, 128 k-points): 41 s on 4 vCPUs (AMD EPYC)."]}}